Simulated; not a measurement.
{"formula": "NaAu(CN3S2)2·3H2O", "space_group": "P-1", "property": "surface energy and band edges", "of": {"face": "(0 1 0)", "termination": "H, with H at 0.75 Å and O at 0.87 Å beneath it as cut"}, "method": {"name": "r²SCAN+rVV10 on a slab, with HSE06 for the band edges that are marked so", "program": "dft", "known_error": "In our tests on ten faces, ionisation energies were on average 0.4 eV off in HSE06 and 0.8 in r²SCAN, and up to 1.1 and 1.7 too low (MgO), and seven faces' affinities 0.3 and 0.4 eV off on average, and up to 0.9 and 1.2; the surface energy is untested."}, "notes": ["The band edges are the crystal's own, and leave out the face's states in the gap.", "Layers, chains or molecules can stay where the learned potential left them, with forces under the limit, so the outer atoms' moves are unsure.", "The cut breaks only hydrogen bonds, 3.9 H···O (1.83 Å) per nm², for the two new faces together.", "The slab is bare and stoichiometric. A learned potential (PET-OMat) chose its cut and starting positions, from which r²SCAN+rVV10 relaxed it, with its middle held. A reconstruction may have been missed.", "The values leave out spin–orbit coupling.", "The remaining notes are on the crystal's structure and ground state.", "In our tests on compounds of Rh, Ir, Pd, Pt or Au with oxygen or a halogen, the gap in r²SCAN+rVV10 was typically 30 to 50% narrower than HSE06's, which may itself be too wide."], "caution": "Some of these results are doubtful; see the notes after them.", "structure": {"cell": {"a": 3.647, "b": 12.289, "c": 13.911, "alpha": 101.39, "beta": 92.59, "gamma": 98.99}, "sites": [["Na", "2i", 0.2148, 0.2835, 0.3777], ["Au", "2i", 0.184, 0.3887, 0.9683], ["C", "2i", 0.0442, 0.7319, 0.2565], ["C", "2i", 0.2518, 0.2395, 0.1262], ["O", "2i", 0.2186, 0.5914, 0.6453], ["O", "2i", 0.338, 0.3796, 0.5461], ["O", "2i", 0.3411, 0.8377, 0.5923], ["N", "2i", 0.1168, 0.7541, 0.3546], ["N", "2i", 0.2641, 0.1956, 0.2065], ["N", "2i", 0.3124, 0.8568, 0.3885], ["N", "2i", 0.3548, 0.0927, 0.1863], ["N", "2i", 0.3989, 0.9169, 0.3253], ["N", "2i", 0.4113, 0.0535, 0.0972], ["H", "2i", 0.1802, 0.328, 0.5798], ["H", "2i", 0.2554, 0.5183, 0.6075], ["H", "2i", 0.2126, 0.5811, 0.7125], ["H", "2i", 0.353, 0.8598, 0.5289], ["H", "2i", 0.4093, 0.9087, 0.6396], ["H", "2i", 0.4118, 0.6221, 0.429], ["S", "2i", 0.1504, 0.3713, 0.1296], ["S", "2i", 0.2131, 0.3923, 0.804], ["S", "2i", 0.2303, 0.846, 0.2108], ["S", "2i", 0.3523, 0.1475, 0.026]], "relaxed_in": "r²SCAN+rVV10", "starting_structure": "a measured one from the Crystallography Open Database", "slab": {"atoms": 92, "thickness_A": 23.7, "surface_cell": {"a": 3.65, "b": 13.91, "gamma": 87.4}}}, "values": {"surface_energy_J_per_m2": 0.23, "ionisation_energy_eV": 5.5, "electron_affinity_eV": 3.41, "ionisation_energy_hse06_eV": 5.87, "electron_affinity_hse06_eV": 3.05, "gap_at_face_eV": 1.91, "filled_surface_states_above_valence_top_eV": 0.19, "tensile_surface_stress_averaged_over_directions_N_per_m": -0.1, "outer_atoms_move_out_from_slab_middle_A": {"H": -0.52}}, "ground_state": {"method": "r²SCAN+rVV10", "program": "dft", "energy_above_hull_meV_per_atom": 243, "magnetic_order": "none"}, "notes_on_the_results": {"notes": ["Relaxing moves H atoms by up to 1.1 Å, so the values are of a face that has rearranged, and may no longer end as it was cut.", "Another cut of this face gives 0.16 J/m²."]}, "run_times": {"this_property": ["The learned potential PET-OMat, first guess at the structure, which DFT may not use (46 atoms): 14 s on 4 vCPUs (Intel Xeon).", "The learned potential PET-OMat, screening and relaxations of candidate slabs, 4 runs: from 3.5 min (at most 128 atoms, 1 face) to 23 min (at most 200 atoms, 7 faces) on 16 vCPUs, summing to 43 min.", "r²SCAN+rVV10 relaxation in a fixed cell, 9 runs (cell with vacuum): from 53 s (46 atoms, 10 k-points, 7 steps) to 5.2 min (138 atoms, 4 k-points, 10 steps) on 16 vCPUs, summing to 19 min.", "r²SCAN+rVV10 single point, 16 runs: from 7 s (46 atoms, 28 k-points) to 2.0 min (230 atoms, 4 k-points, cell with vacuum) on 16 vCPUs, summing to 9.7 min.", "r²SCAN+rVV10 single point with band energies, 5 runs: from 17 s (46 atoms, 20 k-points, bands at 1 k-point) to 5.7 min (230 atoms, 4 k-points, bands at 14 k-points, cell with vacuum) on 16 vCPUs, summing to 9.0 min.", "HSE06 single point with band energies (46 atoms, 20 k-points, bands at 2 k-points): 71 s on 32 vCPUs (Intel Xeon).", "HSE06 single point, 4 runs (cell with vacuum): from 47 s (138 atoms, 1 k-point) to 65 s (46 atoms, 4 k-points) on 16 vCPUs, summing to 3.6 min.", "Together these used 23 vCPU-hours.", "These runs were for 5 cuts of its faces together."]}}